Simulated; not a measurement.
{"formula": "Pt3Ag2Au", "space_group": "P-3m1", "property": "orbital make-up of the electronic states", "method": {"name": "r²SCAN, with Löwdin's projections of the states", "program": "our DFT code", "known_error": "In our tests on 61 crystals, our DFT code and VASP agreed within 0.05 eV on a centre and 1 point on a share nine times in ten, but another choice of orbitals often changes a share by 10 to 60% of itself, and typically moves a centre by 0.1 eV, or by 0.3 for an early metal's d and 0.7 for a metal's p."}, "notes": ["Our DFT code projects the states on free atoms' orbitals, made orthogonal by Löwdin's method, and our own script averages over energy, so counts and shares are approximate.", "A shell's centre is the mean energy of the middle 80% of its filled states, over all its element's atoms, and its marks are the means around their 10% and 90% points. Its count includes its share of the bonds, so a formally empty shell has one too.", "Energies are from the Fermi level, and states are counted down to −12 eV. A shell may have gaps between its marks, so its centre is a mean and needn't be a level. Weight in a distant band can pull a mark far out, and the centre too.", "Densities of states are of both spins, and are converged to about 5%, except beside narrow peaks and in dips. Those at the Fermi level are averaged over about 0.1 eV, so beside a steep edge they take in its tail.", "The rest of the states lies in shells that aren't named, such as most elements' outer s, or in no orbital, as between the atoms. Most metals' empty p shells aren't projected on, so their neighbours' counts and shares take in part of that weight.", "These states are calculated without spin–orbit coupling, which would split Au 5d and Pt 5d."], "structure": {"cell": {"a": 2.8, "c": 14.24}, "sites": [["Pt", "1a", 0, 0, 0], ["Pt", "2d", "1/3", "2/3", 0.3318], ["Ag", "2d", "1/3", "2/3", 0.8337], ["Au", "1b", 0, 0, 0.5]], "relaxed_in": "r²SCAN", "starting_structure": "a calculated one from the Open Quantum Materials Database"}, "values": {"filled_shells": {"Pt 5d": {"electrons_per_atom": 9.1, "centre_eV": -2.8, "lower_mark_eV": -5.5, "upper_mark_eV": -0.8}, "Ag 4d": {"electrons_per_atom": 9.8, "centre_eV": -4.45, "lower_mark_eV": -6.0, "upper_mark_eV": -2.4}, "Au 5d": {"electrons_per_atom": 9.7, "centre_eV": -4.21, "lower_mark_eV": -6.4, "upper_mark_eV": -1.5}}, "states_at_the_fermi_level_per_eV_per_atom": 0.4, "mean_states_per_eV_per_atom_in_ranges_from_the_fermi_level": {"−1.5 to 0 eV": 1.11, "−0.3 to 0 eV": 0.42, "0 to 0.3 eV": 0.4, "0 to 1.5 eV": 0.33}, "shares_at_the_fermi_level_percent": {"Pt 5d": 70, "Ag 4d": 3, "Au 5d": 3, "the rest": 23}, "states_at_the_fermi_level_per_eV_per_atom_of_its_element": {"Pt 5d": 0.57, "Ag 4d": 0.042, "Au 5d": 0.08}}, "ground_state": {"method": "r²SCAN", "program": "our DFT code", "energy_above_hull_meV_per_atom": 16, "magnetic_order": "none"}, "notes_on_the_results": {"notes": ["Within 1.5 eV of the Fermi level the density of states, per eV and atom and averaged over about 0.1 eV, is highest (1.77) at −0.85 eV. Within 1.5 eV of the Fermi level it is lowest (0.29) at the upper end of that range."]}, "run_times": {"this_property": ["Our DFT code, r²SCAN single point with density of states (6 atoms, 675 k-points, 3,645-point k-mesh for the density of states): 13 s on 16 vCPUs (AMD EPYC)."]}}